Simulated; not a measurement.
{"formula": "MgSiO3", "space_group": "R-3", "property": "the elastic constants, and the bulk, shear and Young's moduli, in HSE06+D3", "method": {"name": "small strains in HSE06, starting from the crystal as relaxed in HSE06+D3", "program": "dft", "run_in": "HSE06+D3", "as_run": ["The DFT code strained the relaxed crystal in HSE06+D3. Its stresses are corrected for a coarse k-mesh by runs of r²SCAN+rVV10."], "in_general": "The crystal is relaxed in HSE06, with D3 dispersion if its ground state is in HSE06+D3 or has layers, chains or molecules, and strained slightly along each independent direction, in its magnetic order. Each cell's atoms are relaxed on a coarse k-mesh, and r²SCAN's change of stress on a fine one corrects for that, except in magnetic, correlated or nearly gapless insulators. The moduli are Hill's means at 0 K. The DFT code relaxes the crystal and each strained cell's atoms, and gives the stresses. Our own scripts combine them and fit the constants."}, "notes": ["The DFT code strained the relaxed crystal in HSE06+D3. Its stresses are corrected for a coarse k-mesh by runs of r²SCAN+rVV10."], "values": {"bulk_modulus_in_HSE06+D3_in_GPa": 225, "shear_modulus_in_HSE06+D3_in_GPa": 142, "Young's_modulus_in_HSE06+D3_in_GPa": 352}, "structure": {"cell": {"a": 4.692, "c": 13.424}, "sites": [["Mg", "6c", 0, 0, 0.1405], ["Si", "6c", 0, 0, 0.3421], ["O", "18f", 0.0113, 0.3805, 0.9261]], "relaxed_in": "HSE06+D3", "starting_structure": "a calculated one from the Materials Project"}, "notes_on_the_results": {"notes": ["Elastic constants in GPa (atoms relaxed under strains of about 1%, x along a and y in the plane of a and b): C₁₁ = 487, C₁₂ = 161, C₁₃ = 90.3, C₃₃ = 396, C₄₄ = 118, C₁₄ = 16.7, C₁₅ = 29.5.", "A polycrystal, by Hill's mean: bulk modulus 225 GPa, shear modulus 142 GPa, Young's modulus 352 GPa, Poisson's ratio 0.24.", "Held at the hybrid's lattice and not its own, and with its atoms relaxed, r²SCAN+rVV10 gives a bulk modulus of 237 GPa and a shear modulus of 144 GPa."]}, "run_times": {"this_calculation": ["r²SCAN+rVV10 relaxation in a fixed cell for the elastic constants, 5 runs (10 atoms, 6×6×6 k-mesh): from 15 s (6 steps) to 38 s (5 steps) on 16 vCPUs, summing to 2.0 min.", "HSE06+D3 relaxation in a fixed cell for the elastic constants, 4 runs (10 atoms, 50 k-points): from 31 s to 59 s (both of those: 3 steps) on 16 vCPUs, summing to 3.1 min.", "r²SCAN+rVV10 single point for the elastic constants, 8 runs (10 atoms): from 12 s (50 k-points) to 20 s (6×6×6 k-mesh) on 4 vCPUs (Intel Xeon), summing to 2.1 min.", "Together these used 89 vCPU-minutes."]}}